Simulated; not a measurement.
{"formula": "Mg2Pd4Ga3", "space_group": "C2/m", "property": "relaxed structure and formation energy", "method": {"name": "r²SCAN", "program": "dft", "known_error": "On alloys and other crystals with few anions or none in our tests, it missed measured formation enthalpies by 0.05 eV per atom and volumes by 1.5% on average. Its competing phases and elements may have used any of our builds. Put on one zero, their energies agreed within 0.13 meV per atom in nine of ten, but about one magnetic run in fifty ended in another state."}, "notes": ["A learned potential took the relaxation's first steps, and DFT finished it. No distortion of lower symmetry was looked for, except any that an order of spins or orbitals brings, so the crystal may be unstable against one.", "The hull is built from a list of measured and predicted phases of these elements, in the same method. Most of those were relaxed by a learned potential and then loosely by DFT, which in a few left the potential's cell as it was.", "In our tests the cohesive energies of 22 transition metals missed by 0.4 eV per atom on average, and a compound carries its elements' errors in proportion.", "The states at the Fermi level are averaged over about 0.1 eV.", "A label such as Pd1 counts that element's sites, in the structure's order.", "The formation energy is relative to hcp Mg, fcc Pd (ferromagnetic in r²SCAN, unlike the real metal; the moments lower that metal by about 10 meV per Pd atom) and α-Ga.", "Our list of phases has no other structure of this formula, so none was compared."], "values": {"formation_energy_eV_per_atom": -0.646, "energy_above_hull_meV_per_atom": 13, "cohesive_energy_eV_per_atom": 3.79, "band_gap_eV": 0.0, "states_at_fermi_level_per_eV_per_atom": 0.33, "unenhanced_sommerfeld_coefficient_mJ_per_K2_per_mol_of_atoms": 0.77, "density_g_per_cm3": 8.09, "volume_Å3_per_atom": 15.59, "magnetic_order": "none", "dimensions_of_bonding": 3, "is_polar": false, "nearest_neighbours_Å": {"Pd–Ga": 2.52, "Mg–Pd": 2.68}, "neighbours": {"Mg": "7 Pd at 2.68 to 2.77 Å and 7 Ga at 2.94 to 3.30 Å", "Pd1": "5 Ga at 2.52 to 2.68 Å, 3 Mg (2 at 2.68 and 1 at 2.70 Å) and 4 Pd (1 at 3.06, 1 at 3.16 and 2 at 3.20 Å)", "Pd2": "4 Ga (1 at 2.53, 1 at 2.69 and 2 at 2.70 Å), 4 Mg (1 at 2.69, 2 at 2.75 and 1 at 2.77 Å) and 4 Pd (1 at 3.00, 1 at 3.06 and 2 at 3.09 Å)", "Ga1": "8 Pd (2 at 2.67, 2 at 2.69 and 4 at 2.70 Å) and 2 Mg at 3.09 Å", "Ga2": "5 Pd at 2.52 to 2.68 Å, 2 Ga at 2.70 Å and 4 Mg (1 at 2.94, 2 at 2.99 and 1 at 3.30 Å)"}, "lowest_mixture_of_other_formulas": [{"formula": "MgPd2Ga", "space_group": "Fm-3m", "share_of_atoms": 0.444, "formation_energy_eV_per_atom": -0.71, "structure_is_from": "the Materials Project"}, {"formula": "MgPdGa", "space_group": "Pnma", "share_of_atoms": 0.333, "formation_energy_eV_per_atom": -0.594, "structure_is_by_analogy": true}, {"formula": "PdGa", "space_group": "P2_13", "share_of_atoms": 0.222, "formation_energy_eV_per_atom": -0.656, "structure_is_from": "the Materials Project"}], "energy_above_that_mixture_meV_per_atom": 13}, "structure": {"cell": {"a": 7.607, "b": 4.486, "c": 8.358, "beta": 100.18}, "sites": [["Mg", "4i", 0.3685, 0, 0.225], ["Pd", "4i", 0.0494, 0, 0.3242], ["Pd", "4i", 0.3162, 0, 0.8985], ["Ga", "2a", 0, 0, 0], ["Ga", "4i", 0.2646, 0, 0.5914]], "relaxed_in": "r²SCAN", "before_relaxation": {"source": "a calculated one from the Alexandria database", "space_group": "C2/m", "cell": {"a": 7.67, "b": 4.524, "c": 8.426, "beta": 99.79}, "sites": [["Mg", "4i", 0.3677, 0, 0.2254], ["Pd", "4i", 0.0481, 0, 0.326], ["Pd", "4i", 0.316, 0, 0.8991], ["Ga", "2a", 0, 0, 0], ["Ga", "4i", 0.2689, 0, 0.5912]]}}, "notes_on_the_results": {"notes": ["The relaxed crystal is itself among the listed phases, one from Alexandria.", "No lower state came from starting with parallel spins."]}, "run_times": {"relaxation_and_ground_state": ["The learned potential PET-MAD, first guess at the structure, which DFT may not use (9 atoms): 12 s on 4 vCPUs (AMD EPYC).", "r²SCAN single point, 2 runs (9 atoms): 12 s (75 k-points, spin-polarised) and 12 s (256 k-points, light settings) on 4 vCPUs (AMD EPYC).", "r²SCAN single point, 3 runs (9 atoms): from 7 s (256 k-points, spin-polarised, light settings) to 10 s (605 k-points) on 16 vCPUs (AMD EPYC), summing to 25 s.", "r²SCAN relaxation, 2 runs (9 atoms, 5 steps): 10 s (288 k-points) and 16 s (605 k-points) on 16 vCPUs (AMD EPYC).", "r²SCAN single point with band energies (9 atoms, 300 k-points, bands at 458 k-points): 17 s on 16 vCPUs (AMD EPYC).", "Together these used 21 vCPU-minutes."]}}